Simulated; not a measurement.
{"material": "amorphous Si₀.₇Ta₀.₃O₂.₁₅ on InP", "family": "amorphous insulators on silicon, germanium and other cubic channels", "design": {"channel": "InP", "host": "Si", "guest": "Ta", "share": 0.3, "nitrogen": 0}, "what": "one periodic stack of amorphous Si₀.₇Ta₀.₃O₂.₁₅ and InP(001), with two interfaces", "formula": "In48Ta14O113P40Si33", "method": "A stack is periodic, with two abrupt interfaces on InP(001), and has no native oxide, interlayer, hydrogen or fixed charge. Both of the channel's faces end in In. The insulator has just enough extra anions to take the electrons of the faces' cut bonds. The insulator was melted and quenched between the faces by the learned potential PET-MAD, with every mass set to 25 u, under restraints that keep the channel whole, its back bonds free of anions, the anions apart and the film unpolarised. Then r²SCAN relaxed it for up to about eight steps at one k-point, with the channel's inner planes held, and lined up the two sides by the potentials at their atoms. The insulator's edges are medians over 6 cells of the glass alone, which PET-MAD quenched and r²SCAN relaxed. They are from PBE0 with 1/ε∞ of exact exchange, in one snapshot of PET-MAD's zero-point and 300 K vibrations. The channel's edges are HSE06's at r²SCAN's lattice, with the valence edge raised as spin–orbit coupling raises r²SCAN's. The code is our DFT code, but for the channel's lattice and spin–orbit shift and the glass's ε∞, which are VASP's.", "check_against_measurements": {"summary": "This method failed its check, against internal photoemission from one group on 12 channels and photoemission from seven groups on silicon. Between channels, a change in the insulator's conduction edge over the channel's valence edge was 0.68 eV off (root mean square), where 0.5 was allowed and predicting no change gives 0.70. A change of insulator was 0.69 eV off for electrons, against 0.64, and 0.87 for holes, against 0.92. Without silica, both were about twice as far off as predicting no change. Against internal photoemission, the conduction edges of insulators other than silica lay 0.5 eV too low on silicon, on average, and 0.5 eV too high on germanium. Barriers for holes were 0.7 eV too high on average, and Al₂O₃'s and HfO₂'s on silicon 0.9 to 2.3 eV too high. Nine of the alloy channels weren't compared, SiGe among them. The channel's gap, which the barrier for electrons subtracts, is unchecked, as are the density, the permittivity and the bonds.", "properties": {}}, "caveats": ["The potential feels no long-range field, and it sets where the ions near the interface end up, and so the interface's dipole. Melting eight pairs again in r²SCAN moved their mean barriers by up to 0.7 eV, and the standard errors leave that out.", "A stack has a gap if r²SCAN gives it over 0.3 eV at its one k-point. The others are averaged in, and the mean is unsound if they are the majority.", "By our own rule, a cell is partly crystallised if its cations' strongest Bragg peak is over half a perfect crystal's. Glassy ones have 0.15 to 0.4 of it, and some lie between.", "The hybrid's gaps of these glasses can miss those of real films by about 2 eV either way. Silica's is 9.9 eV against a measured 8.9 (Afanas'ev and Stesmans, 2000)."], "this_stack": {"electron_barrier_ev": 2.687, "hole_barrier_ev": 4.017, "r2scan_gap_at_one_k_point_ev": 1.889}, "mean_of_all_stacks": {"electron_barrier_ev": 2.918, "hole_barrier_ev": 3.788, "percent_with_a_gap": 100.0}, "partly_crystallised": false, "strongest_bragg_peak_of_the_cations": 0.201, "mean_atom_of_the_channel_faces": {"bonds_to_insulator_anions": 2.438, "bonds_to_insulator_cations": 0.188, "bonds_along_the_face": 0.0, "share_with_under_four_bonds": 0.0}, "largest_force_left_ev_angstrom": 0.077, "quench_ps": 13.8, "structure_from_learned_potential": {"lattice_angstrom": [[11.81, 0.0, 0.0], [0.0, 11.81, 0.0], [0.0, 0.0, 32.835]], "sites_fractional": [["In", 0.0278, 0.0197, 0.4445], ["In", 0.2528, 0.2545, 0.4414], ["In", 0.9799, 0.4938, 0.4346], ["In", 0.2542, 0.7457, 0.4476], ["In", 0.5153, 0.006, 0.4507], ["In", 0.7445, 0.2533, 0.4459], ["In", 0.4879, 0.4774, 0.4546], ["In", 0.7676, 0.7495, 0.4587], ["P", 0.1221, 0.3712, 0.3987], ["P", 0.3808, 0.1201, 0.4042], ["P", 0.1267, 0.87, 0.4039], ["P", 0.3832, 0.6188, 0.4067], ["P", 0.6158, 0.3751, 0.4028], ["P", 0.8741, 0.1233, 0.4057], ["P", 0.6348, 0.8715, 0.4086], ["P", 0.8618, 0.6366, 0.3991], ["In", 0.9951, 0.2452, 0.3577], ["In", 0.2517, 0.9986, 0.3597], ["In", 0.9988, 0.7511, 0.3584], ["In", 0.2535, 0.5025, 0.3595], ["In", 0.4973, 0.2477, 0.3585], ["In", 0.7484, 0.9961, 0.3604], ["In", 0.5046, 0.7519, 0.3619], ["In", 0.7439, 0.499, 0.3588], ["P", 0.125, 0.125, 0.3147], ["P", 0.375, 0.375, 0.3147], ["P", 0.125, 0.625, 0.3147], ["P", 0.375, 0.875, 0.3147], ["P", 0.625, 0.125, 0.3147], ["P", 0.875, 0.375, 0.3147], ["P", 0.625, 0.625, 0.3147], ["P", 0.875, 0.875, 0.3147], ["In", 0.0, 0.0, 0.2698], ["In", 0.25, 0.25, 0.2698], ["In", 0.0, 0.5, 0.2698], ["In", 0.25, 0.75, 0.2698], ["In", 0.5, 0.0, 0.2698], ["In", 0.75, 0.25, 0.2698], ["In", 0.5, 0.5, 0.2698], ["In", 0.75, 0.75, 0.2698], ["P", 0.125, 0.375, 0.2248], ["P", 0.375, 0.125, 0.2248], ["P", 0.125, 0.875, 0.2248], ["P", 0.375, 0.625, 0.2248], ["P", 0.625, 0.375, 0.2248], ["P", 0.875, 0.125, 0.2248], ["P", 0.625, 0.875, 0.2248], ["P", 0.875, 0.625, 0.2248], ["In", 0.0, 0.25, 0.1798], ["In", 0.25, 0.0, 0.1798], ["In", 0.0, 0.75, 0.1798], ["In", 0.25, 0.5, 0.1798], ["In", 0.5, 0.25, 0.1798], ["In", 0.75, 0.0, 0.1798], ["In", 0.5, 0.75, 0.1798], ["In", 0.75, 0.5, 0.1798], ["P", 0.125, 0.125, 0.1349], ["P", 0.375, 0.375, 0.1349], ["P", 0.125, 0.625, 0.1349], ["P", 0.375, 0.875, 0.1349], ["P", 0.625, 0.125, 0.1349], ["P", 0.875, 0.375, 0.1349], ["P", 0.625, 0.625, 0.1349], ["P", 0.875, 0.875, 0.1349], ["In", 0.9911, 0.0071, 0.0907], ["In", 0.2441, 0.2561, 0.0883], ["In", 0.9983, 0.4958, 0.0872], ["In", 0.2427, 0.7575, 0.0916], ["In", 0.4971, 0.0031, 0.0894], ["In", 0.7552, 0.2475, 0.0906], ["In", 0.4934, 0.5073, 0.0927], ["In", 0.7513, 0.7486, 0.089], ["P", 0.1272, 0.3792, 0.0365], ["P", 0.369, 0.1278, 0.0445], ["P", 0.1085, 0.8716, 0.0481], ["P", 0.3811, 0.6449, 0.0504], ["P", 0.6213, 0.3795, 0.0529], ["P", 0.8971, 0.1492, 0.046], ["P", 0.6275, 0.8802, 0.0444], ["P", 0.8717, 0.6204, 0.0413], ["In", 0.0509, 0.2436, 0.9775], ["In", 0.2284, 0.004, 0.0056], ["In", 0.0128, 0.7398, 0.9974], ["In", 0.2567, 0.5268, 0.0043], ["In", 0.4914, 0.2708, 0.0069], ["In", 0.7588, 0.0258, 0.012], ["In", 0.4993, 0.7649, 0.9984], ["In", 0.7144, 0.5147, 0.0035], ["O", 0.3113, 0.5065, 0.7589], ["O", 0.2561, 0.5244, 0.6824], ["O", 0.7083, 0.3076, 0.5097], ["Ta", 0.7969, 0.466, 0.512], ["O", 0.601, 0.1567, 0.4736], ["O", 0.3006, 0.7379, 0.8818], ["O", 0.613, 0.5096, 0.5008], ["Si", 0.1528, 0.5916, 0.5109], ["O", 0.8158, 0.7195, 0.839], ["Ta", 0.7851, 0.3311, 0.9242], ["O", 0.2499, 0.6849, 0.5054], ["O", 0.0753, 0.3902, 0.6019], ["O", 0.6811, 0.0881, 0.8421], ["O", 0.7045, 0.6718, 0.772], ["Ta", 0.1738, 0.8178, 0.8604], ["Si", 0.6037, 0.1282, 0.9435], ["O", 0.1207, 0.9718, 0.8542], ["O", 0.9233, 0.6391, 0.7769], ["Si", 0.2088, 0.2294, 0.7116], ["O", 0.8215, 0.6085, 0.4933], ["O", 0.1247, 0.6255, 0.7398], ["Si", 0.3922, 0.4304, 0.8782], ["O", 0.7825, 0.5082, 0.8213], ["Si", 0.5716, 0.3419, 0.639], ["O", 0.5603, 0.6261, 0.7138], ["O", 0.9904, 0.4432, 0.8345], ["O", 0.8837, 0.2894, 0.963], ["O", 0.182, 0.3077, 0.6719], ["Ta", 0.7948, 0.1795, 0.8165], ["O", 0.6709, 0.4386, 0.7344], ["O", 0.0843, 0.8244, 0.6152], ["O", 0.8975, 0.7446, 0.9527], ["O", 0.277, 0.1914, 0.8985], ["O", 0.9528, 0.9847, 0.6418], ["Si", 0.8391, 0.3091, 0.638], ["O", 0.7886, 0.0181, 0.528], ["O", 0.9333, 0.887, 0.5663], ["O", 0.8296, 0.9623, 0.961], ["Ta", 0.5584, 0.8188, 0.5472], ["Si", 0.5607, 0.0238, 0.8448], ["O", 0.3598, 0.6133, 0.9557], ["O", 0.9356, 0.2524, 0.7907], ["Si", 0.2635, 0.8226, 0.7563], ["Ta", 0.0606, 0.3383, 0.7955], ["O", 0.0387, 0.736, 0.8569], ["O", 0.3095, 0.3956, 0.5992], ["O", 0.488, 0.3817, 0.7784], ["O", 0.3437, 0.3791, 0.4739], ["Ta", 0.2008, 0.4322, 0.6361], ["Ta", 0.0435, 0.6764, 0.5992], ["O", 0.6329, 0.7794, 0.5015], ["O", 0.5894, 0.9964, 0.9339], ["O", 0.4612, 0.0879, 0.8692], ["Si", 0.5808, 0.8704, 0.9135], ["O", 0.4224, 0.5124, 0.5383], ["Ta", 0.145, 0.1167, 0.5322], ["O", 0.0665, 0.0544, 0.7847], ["O", 0.1576, 0.8454, 0.9199], ["O", 0.9107, 0.9506, 0.7262], ["Si", 0.7812, 0.005, 0.7304], ["O", 0.3655, 0.4876, 0.8352], ["O", 0.2613, 0.9983, 0.5283], ["Si", 0.9162, 0.8035, 0.8508], ["Ta", 0.0608, 0.9964, 0.7332], ["O", 0.7332, 0.4985, 0.5651], ["O", 0.5415, 0.4434, 0.6705], ["O", 0.4808, 0.2923, 0.5271], ["Si", 0.5727, 0.6734, 0.7599], ["O", 0.1665, 0.2771, 0.7546], ["Ta", 0.5103, 0.9503, 0.7483], ["Si", 0.7072, 0.0425, 0.567], ["Si", 0.8485, 0.074, 0.6477], ["O", 0.0157, 0.444, 0.7531], ["O", 0.944, 0.8935, 0.8144], ["O", 0.8858, 0.86, 0.4826], ["O", 0.689, 0.2831, 0.7914], ["O", 0.154, 0.5914, 0.6199], ["O", 0.5694, 0.8976, 0.8645], ["O", 0.7616, 0.0436, 0.6835], ["O", 0.9078, 0.6219, 0.6222], ["O", 0.6411, 0.9248, 0.5782], ["O", 0.693, 0.1958, 0.9157], ["Si", 0.9008, 0.9402, 0.5214], ["O", 0.501, 0.5985, 0.791], ["Si", 0.5965, 0.2254, 0.5178], ["O", 0.9186, 0.0974, 0.8445], ["O", 0.5161, 0.0237, 0.7977], ["O", 0.6796, 0.4092, 0.954], ["O", 0.8492, 0.4699, 0.9], ["O", 0.7948, 0.0966, 0.766], ["O", 0.3961, 0.8178, 0.5473], ["Si", 0.8647, 0.4388, 0.8525], ["O", 0.3107, 0.7144, 0.7307], ["O", 0.1976, 0.4693, 0.5283], ["O", 0.6731, 0.9291, 0.7403], ["Si", 0.4702, 0.5274, 0.9542], ["O", 0.6298, 0.1463, 0.9912], ["O", 0.5163, 0.7957, 0.7604], ["O", 0.5706, 0.6774, 0.5757], ["O", 0.3234, 0.8616, 0.9818], ["O", 0.1231, 0.0923, 0.9717], ["O", 0.4943, 0.9712, 0.514], ["O", 0.6219, 0.143, 0.5561], ["O", 0.8138, 0.3069, 0.8585], ["O", 0.3435, 0.2046, 0.7109], ["O", 0.477, 0.1898, 0.9389], ["Si", 0.8654, 0.5519, 0.6629], ["O", 0.0095, 0.0178, 0.5082], ["O", 0.8709, 0.3048, 0.5905], ["O", 0.3532, 0.8846, 0.4668], ["Si", 0.1881, 0.2983, 0.8898], ["Ta", 0.3327, 0.3765, 0.5353], ["Si", 0.9988, 0.575, 0.7432], ["Si", 0.987, 0.342, 0.5678], ["O", 0.1467, 0.1397, 0.4719], ["O", 0.2696, 0.4105, 0.8991], ["Si", 0.4119, 0.1942, 0.8939], ["O", 0.4515, 0.3077, 0.8705], ["O", 0.8974, 0.1984, 0.6586], ["O", 0.1642, 0.6687, 0.9723], ["O", 0.482, 0.5005, 0.906], ["O", 0.8518, 0.3946, 0.4603], ["Ta", 0.278, 0.7579, 0.9413], ["O", 0.093, 0.5851, 0.4671], ["O", 0.1443, 0.8657, 0.7335], ["Si", 0.3634, 0.9186, 0.5146], ["O", 0.4195, 0.4203, 0.9802], ["O", 0.5661, 0.2406, 0.7261], ["O", 0.2578, 0.2303, 0.5388], ["O", 0.9435, 0.4365, 0.5354], ["Si", 0.0098, 0.0094, 0.8283], ["O", 0.4967, 0.0472, 0.7015], ["O", 0.4781, 0.7993, 0.9339], ["O", 0.731, 0.5656, 0.6688], ["O", 0.8942, 0.4194, 0.659], ["O", 0.0596, 0.6462, 0.5445], ["Si", 0.6047, 0.3364, 0.7586], ["O", 0.1359, 0.1092, 0.7038], ["O", 0.571, 0.5997, 0.9768], ["Si", 0.6282, 0.5182, 0.6969], ["O", 0.5485, 0.4004, 0.5954], ["Si", 0.2517, 0.5894, 0.726], ["O", 0.9387, 0.6011, 0.6997], ["Si", 0.0197, 0.941, 0.6012], ["Si", 0.4729, 0.1823, 0.6968], ["Ta", 0.5745, 0.5236, 0.5588], ["O", 0.4941, 0.2326, 0.6509], ["Si", 0.4158, 0.4927, 0.7902], ["O", 0.1549, 0.2927, 0.8411], ["Si", 0.805, 0.6317, 0.8016], ["O", 0.0832, 0.3017, 0.9193], ["O", 0.2315, 0.8065, 0.8043], ["O", 0.7816, 0.0778, 0.6055], ["O", 0.0358, 0.2337, 0.5441], ["O", 0.8838, 0.8778, 0.8895], ["Si", 0.8284, 0.8496, 0.9343], ["O", 0.0981, 0.0378, 0.5827], ["O", 0.6977, 0.807, 0.9247], ["O", 0.7036, 0.307, 0.6435], ["O", 0.3474, 0.9281, 0.7487]]}, "structure_after_r2scan": {"lattice_angstrom": [[11.81, 0.0, 0.0], [0.0, 11.81, 0.0], [0.0, 0.0, 32.835]], "sites_fractional": [["In", 0.0264, 0.0176, 0.445], ["In", 0.2532, 0.2544, 0.4409], ["In", 0.981, 0.4976, 0.4359], ["In", 0.2559, 0.7469, 0.448], ["In", 0.514, 0.0067, 0.452], ["In", 0.7454, 0.2536, 0.4467], ["In", 0.4897, 0.4795, 0.4552], ["In", 0.7669, 0.7528, 0.4591], ["P", 0.1216, 0.3734, 0.3996], ["P", 0.382, 0.1202, 0.4044], ["P", 0.1271, 0.8698, 0.4043], ["P", 0.3842, 0.6192, 0.4072], ["P", 0.6164, 0.375, 0.4037], ["P", 0.8747, 0.1236, 0.4064], ["P", 0.6341, 0.8729, 0.4096], ["P", 0.8612, 0.638, 0.3998], ["In", 0.9957, 0.2458, 0.358], ["In", 0.2516, 0.9989, 0.3598], ["In", 0.9987, 0.7509, 0.3584], ["In", 0.254, 0.5031, 0.3596], ["In", 0.4982, 0.2484, 0.3586], ["In", 0.7483, 0.9963, 0.3606], ["In", 0.5053, 0.7525, 0.3619], ["In", 0.7446, 0.4991, 0.3592], ["P", 0.125, 0.125, 0.3147], ["P", 0.375, 0.375, 0.3147], ["P", 0.125, 0.625, 0.3147], ["P", 0.375, 0.875, 0.3147], ["P", 0.625, 0.125, 0.3147], ["P", 0.875, 0.375, 0.3147], ["P", 0.625, 0.625, 0.3147], ["P", 0.875, 0.875, 0.3147], ["In", 0.0, 0.0, 0.2698], ["In", 0.25, 0.25, 0.2698], ["In", 0.0, 0.5, 0.2698], ["In", 0.25, 0.75, 0.2698], ["In", 0.5, 0.0, 0.2698], ["In", 0.75, 0.25, 0.2698], ["In", 0.5, 0.5, 0.2698], ["In", 0.75, 0.75, 0.2698], ["P", 0.125, 0.375, 0.2248], ["P", 0.375, 0.125, 0.2248], ["P", 0.125, 0.875, 0.2248], ["P", 0.375, 0.625, 0.2248], ["P", 0.625, 0.375, 0.2248], ["P", 0.875, 0.125, 0.2248], ["P", 0.625, 0.875, 0.2248], ["P", 0.875, 0.625, 0.2248], ["In", 0.0, 0.25, 0.1798], ["In", 0.25, 0.0, 0.1798], ["In", 0.0, 0.75, 0.1798], ["In", 0.25, 0.5, 0.1798], ["In", 0.5, 0.25, 0.1798], ["In", 0.75, 0.0, 0.1798], ["In", 0.5, 0.75, 0.1798], ["In", 0.75, 0.5, 0.1798], ["P", 0.125, 0.125, 0.1349], ["P", 0.375, 0.375, 0.1349], ["P", 0.125, 0.625, 0.1349], ["P", 0.375, 0.875, 0.1349], ["P", 0.625, 0.125, 0.1349], ["P", 0.875, 0.375, 0.1349], ["P", 0.625, 0.625, 0.1349], ["P", 0.875, 0.875, 0.1349], ["In", 0.9939, 0.0048, 0.0905], ["In", 0.2462, 0.2538, 0.0877], ["In", 0.0018, 0.4918, 0.0871], ["In", 0.2464, 0.7534, 0.0919], ["In", 0.5021, 0.9984, 0.0893], ["In", 0.7596, 0.2432, 0.0906], ["In", 0.4979, 0.5023, 0.0924], ["In", 0.7548, 0.7451, 0.0887], ["P", 0.1277, 0.3746, 0.0346], ["P", 0.3743, 0.1247, 0.0449], ["P", 0.1139, 0.8693, 0.0485], ["P", 0.3839, 0.6399, 0.0505], ["P", 0.6272, 0.3754, 0.0523], ["P", 0.9014, 0.1468, 0.0448], ["P", 0.6327, 0.876, 0.0433], ["P", 0.8753, 0.6148, 0.0411], ["In", 0.0539, 0.2325, 0.9758], ["In", 0.2387, 0.9971, 0.006], ["In", 0.0168, 0.7374, 0.9989], ["In", 0.2593, 0.5238, 0.004], ["In", 0.4983, 0.2645, 0.0067], ["In", 0.7637, 0.0226, 0.0102], ["In", 0.501, 0.7591, 0.9985], ["In", 0.7188, 0.509, 0.0021], ["O", 0.3369, 0.4932, 0.7571], ["O", 0.2598, 0.5081, 0.6833], ["O", 0.7102, 0.3084, 0.5104], ["Ta", 0.7962, 0.4693, 0.5117], ["O", 0.6019, 0.1558, 0.4752], ["O", 0.3038, 0.7118, 0.8812], ["O", 0.6156, 0.5123, 0.5012], ["Si", 0.1555, 0.5947, 0.5118], ["O", 0.8373, 0.692, 0.843], ["Ta", 0.7859, 0.3152, 0.9228], ["O", 0.2522, 0.6884, 0.5063], ["O", 0.0762, 0.3894, 0.6003], ["O", 0.6897, 0.071, 0.8425], ["O", 0.7144, 0.6688, 0.7771], ["Ta", 0.1926, 0.804, 0.8568], ["Si", 0.601, 0.1159, 0.9422], ["O", 0.1337, 0.957, 0.8475], ["O", 0.9311, 0.6214, 0.7764], ["Si", 0.2104, 0.2132, 0.7075], ["O", 0.8215, 0.6124, 0.4941], ["O", 0.1406, 0.6032, 0.7453], ["Si", 0.394, 0.42, 0.8783], ["O", 0.7873, 0.489, 0.8197], ["Si", 0.5755, 0.3449, 0.6394], ["O", 0.5698, 0.6191, 0.7194], ["O", 0.9942, 0.4222, 0.8322], ["O", 0.885, 0.2692, 0.9606], ["O", 0.1826, 0.2948, 0.6689], ["Ta", 0.8047, 0.1563, 0.8149], ["O", 0.6832, 0.429, 0.7357], ["O", 0.0918, 0.8288, 0.6164], ["O", 0.8893, 0.7493, 0.9588], ["O", 0.2802, 0.1772, 0.895], ["O", 0.9622, 0.9893, 0.6432], ["Si", 0.8424, 0.3115, 0.6359], ["O", 0.7903, 0.0193, 0.5294], ["O", 0.937, 0.8906, 0.5678], ["O", 0.8212, 0.9678, 0.9555], ["Ta", 0.5587, 0.8212, 0.5486], ["Si", 0.5662, 0.0128, 0.8422], ["O", 0.3621, 0.6041, 0.9562], ["O", 0.9418, 0.2312, 0.7875], ["Si", 0.2753, 0.809, 0.7522], ["Ta", 0.065, 0.3195, 0.7924], ["O", 0.0572, 0.7238, 0.8586], ["O", 0.3113, 0.3945, 0.5987], ["O", 0.5102, 0.3746, 0.7846], ["O", 0.3453, 0.3778, 0.4741], ["Ta", 0.2011, 0.4248, 0.6353], ["Ta", 0.0495, 0.6793, 0.6012], ["O", 0.6326, 0.7809, 0.5031], ["O", 0.583, 0.9845, 0.9325], ["O", 0.4668, 0.0806, 0.8651], ["Si", 0.5807, 0.8599, 0.9111], ["O", 0.425, 0.514, 0.5374], ["Ta", 0.1477, 0.1183, 0.5313], ["O", 0.0657, 0.0282, 0.7774], ["O", 0.1896, 0.8572, 0.9147], ["O", 0.9143, 0.9194, 0.7228], ["Si", 0.7891, 0.9805, 0.7282], ["O", 0.3672, 0.4765, 0.8351], ["O", 0.2623, 0.9983, 0.5293], ["Si", 0.9316, 0.7849, 0.8524], ["Ta", 0.0643, 0.9726, 0.7257], ["O", 0.7332, 0.4974, 0.5657], ["O", 0.5531, 0.4454, 0.6722], ["O", 0.4844, 0.2945, 0.5282], ["Si", 0.5822, 0.6687, 0.7652], ["O", 0.1702, 0.2597, 0.7511], ["Ta", 0.5198, 0.9395, 0.7453], ["Si", 0.709, 0.0436, 0.5683], ["Si", 0.8556, 0.0776, 0.6481], ["O", 0.0181, 0.4265, 0.7508], ["O", 0.9511, 0.8696, 0.8139], ["O", 0.8868, 0.8605, 0.4843], ["O", 0.7029, 0.2584, 0.7873], ["O", 0.1532, 0.5892, 0.6239], ["O", 0.567, 0.8865, 0.8621], ["O", 0.7747, 0.0454, 0.6853], ["O", 0.9105, 0.6311, 0.6239], ["O", 0.6422, 0.9271, 0.5798], ["O", 0.6885, 0.1845, 0.914], ["Si", 0.9027, 0.9419, 0.5226], ["O", 0.5127, 0.5919, 0.7964], ["Si", 0.5993, 0.2262, 0.5188], ["O", 0.9313, 0.0764, 0.8413], ["O", 0.5295, 0.0155, 0.794], ["O", 0.6862, 0.3974, 0.9539], ["O", 0.8538, 0.4504, 0.8978], ["O", 0.8023, 0.0599, 0.7675], ["O", 0.3963, 0.8183, 0.5489], ["Si", 0.869, 0.4169, 0.8505], ["O", 0.3214, 0.6991, 0.7276], ["O", 0.2009, 0.4719, 0.5283], ["O", 0.678, 0.9042, 0.7327], ["Si", 0.4729, 0.5195, 0.9541], ["O", 0.6284, 0.1356, 0.9898], ["O", 0.5231, 0.7899, 0.766], ["O", 0.5714, 0.6788, 0.5774], ["O", 0.3354, 0.8533, 0.9832], ["O", 0.1267, 0.0812, 0.9732], ["O", 0.4948, 0.972, 0.5158], ["O", 0.6254, 0.1463, 0.558], ["O", 0.8195, 0.2851, 0.8565], ["O", 0.3451, 0.1892, 0.7074], ["O", 0.4742, 0.1759, 0.9373], ["Si", 0.8753, 0.5548, 0.6638], ["O", 0.0103, 0.0197, 0.5089], ["O", 0.8737, 0.3029, 0.5886], ["O", 0.3557, 0.8851, 0.4679], ["Si", 0.1911, 0.2837, 0.8873], ["Ta", 0.3356, 0.3778, 0.5345], ["Si", 0.0112, 0.5599, 0.7435], ["Si", 0.9885, 0.3436, 0.5656], ["O", 0.1491, 0.1369, 0.4716], ["O", 0.2712, 0.3959, 0.8984], ["Si", 0.4151, 0.1827, 0.8915], ["O", 0.4559, 0.2989, 0.8705], ["O", 0.9015, 0.2033, 0.6578], ["O", 0.1687, 0.6749, 0.9704], ["O", 0.483, 0.491, 0.906], ["O", 0.8504, 0.3978, 0.4606], ["Ta", 0.2883, 0.7546, 0.9403], ["O", 0.0936, 0.5902, 0.4684], ["O", 0.1543, 0.8466, 0.7292], ["Si", 0.3645, 0.918, 0.5159], ["O", 0.4247, 0.4127, 0.9807], ["O", 0.5621, 0.2406, 0.726], ["O", 0.2604, 0.2314, 0.5383], ["O", 0.9445, 0.4416, 0.535], ["Si", 0.0194, 0.9874, 0.8233], ["O", 0.5091, 0.0436, 0.6999], ["O", 0.4788, 0.7873, 0.9316], ["O", 0.7438, 0.5707, 0.675], ["O", 0.8977, 0.4226, 0.6561], ["O", 0.0658, 0.6478, 0.5469], ["Si", 0.6161, 0.3259, 0.759], ["O", 0.1396, 0.0927, 0.6999], ["O", 0.5742, 0.5927, 0.9762], ["Si", 0.6396, 0.5152, 0.7003], ["O", 0.546, 0.4059, 0.5969], ["Si", 0.2648, 0.5727, 0.7265], ["O", 0.9613, 0.5941, 0.699], ["Si", 0.026, 0.9441, 0.6016], ["Si", 0.4771, 0.1769, 0.6953], ["Ta", 0.5758, 0.5264, 0.5596], ["O", 0.4989, 0.2346, 0.6506], ["Si", 0.4313, 0.4836, 0.7924], ["O", 0.1607, 0.2789, 0.8383], ["Si", 0.8162, 0.6149, 0.8031], ["O", 0.0856, 0.2845, 0.9166], ["O", 0.2488, 0.794, 0.8004], ["O", 0.7859, 0.0764, 0.6067], ["O", 0.0386, 0.2377, 0.5412], ["O", 0.8977, 0.8612, 0.8905], ["Si", 0.8281, 0.8475, 0.9334], ["O", 0.1004, 0.0436, 0.5829], ["O", 0.7003, 0.8011, 0.9214], ["O", 0.7074, 0.3084, 0.6419], ["O", 0.3581, 0.9145, 0.7425]]}, "definitions": "The barrier for holes is the channel's valence edge less the insulator's, and that for electrons is the insulator's conduction edge less the channel's. By our own rule, the glass's valence edge passes over one filled level for every 20 anions, which in oxides usually puts it 0.2 to 0.7 eV under the highest, and with nitrogen can put it further. Its conduction edge passes over up to as many empty levels that are spread over fewer than ten atoms.", "run_times": ["r²SCAN and HSE06 on the channel's crystal in our DFT code (8 atoms): 28 s on 16 vCPUs (AMD EPYC).", "melt, quench and vibrations of the glass with PET-MAD, 6 runs (107 atoms): 2,480 to 3,565 s each on 4 vCPUs (AMD EPYC).", "r²SCAN relaxation of the glass in our DFT code, 6 runs (107 atoms): 156 to 542 s each on 16 vCPUs (Intel Xeon).", "levels of the glass in our DFT code, once with HSE06 and twice with dielectric-dependent PBE0, 6 runs (107 atoms): 221 to 719 s each on 16 vCPUs (AMD EPYC, Intel Xeon).", "melt and quench of the insulator on the channel with PET-MAD, 10 runs (248 atoms): 634 to 2,780 s each on 16 vCPUs (AMD EPYC, Intel Xeon).", "r²SCAN relaxation of the stack in our DFT code, 10 runs (248 atoms): 253 to 411 s each on 16 vCPUs (AMD EPYC, Intel Xeon)."]}